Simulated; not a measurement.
{"formula": "Pd4AuZn3", "space_group": "P4/mmm", "property": "orbital make-up of the electronic states", "method": {"name": "r²SCAN, with Löwdin's projections of the states", "program": "our DFT code", "known_error": "In our tests on 61 crystals, our DFT code and VASP agreed within 0.05 eV on a centre and 1 point on a share nine times in ten, but another choice of orbitals often changes a share by 10 to 60% of itself, and typically moves a centre by 0.1 eV, or by 0.3 for an early metal's d and 0.7 for a metal's p."}, "notes": ["Our DFT code projects the states on free atoms' orbitals, made orthogonal by Löwdin's method, and our own script averages over energy, so counts and shares are approximate.", "A shell's centre is the mean energy of the middle 80% of its filled states, over all its element's atoms, and its marks are the means around their 10% and 90% points. Its count includes its share of the bonds, so a formally empty shell has one too.", "In our tests against measurement (in arXiv:1505.05245 and arXiv:2007.11150), r²SCAN put the d states of Zn and Cd 1.6 to 3.2 eV too high.", "Energies are from the Fermi level, and states are counted down to −12 eV, or −17 for Zn 3d. A shell may have gaps between its marks, so its centre is a mean and needn't be a level. Weight in a distant band can pull a mark far out, and the centre too.", "Densities of states are of both spins, and are converged to about 5%, except beside narrow peaks and in dips. Those at the Fermi level are averaged over about 0.1 eV, so beside a steep edge they take in its tail.", "These states are calculated without spin–orbit coupling, which would split Au 5d."], "caution": "Some of these results are doubtful; see the notes after them.", "structure": {"cell": {"a": 4.088, "c": 6.972}, "sites": [["Pd", "4i", 0, 0.5, 0.268], ["Au", "1a", 0, 0, 0], ["Zn", "1b", 0, 0, 0.5], ["Zn", "1c", 0.5, 0.5, 0], ["Zn", "1d", 0.5, 0.5, 0.5]], "relaxed_in": "r²SCAN", "starting_structure": "a calculated one from the Alexandria database"}, "values": {"filled_shells": {"Pd 4d": {"electrons_per_atom": 9.5, "centre_eV": -2.83, "lower_mark_eV": -5.2, "upper_mark_eV": -1.3}, "Au 5d": {"electrons_per_atom": 9.8, "centre_eV": -4.32, "lower_mark_eV": -5.7, "upper_mark_eV": -1.8}, "Zn 3d": {"electrons_per_atom": 10.0, "centre_eV": -7.22, "lower_mark_eV": -7.5, "upper_mark_eV": -6.4}}, "states_at_the_fermi_level_per_eV_per_atom": 0.25, "mean_states_per_eV_per_atom_in_ranges_from_the_fermi_level": {"−1.5 to 0 eV": 0.61, "−0.3 to 0 eV": 0.27, "0 to 0.3 eV": 0.2, "0 to 1.5 eV": 0.25}, "shares_at_the_fermi_level_percent": {"Pd 4d": 29, "Au 5d": 3, "Zn 3d": 1, "the rest": 67}, "states_at_the_fermi_level_per_eV_per_atom_of_its_element": {"Pd 4d": 0.14, "Au 5d": 0.064, "Zn 3d": 0.009}}, "ground_state": {"method": "r²SCAN", "program": "our DFT code", "energy_above_hull_meV_per_atom": 5, "magnetic_order": "none"}, "notes_on_the_results": {"notes": ["Within 1.5 eV of the Fermi level the density of states, per eV and atom and averaged over about 0.1 eV, is highest (1.22) at −1.15 eV. Within 1.5 eV of the Fermi level it is lowest (0.17) at +0.50 eV.", "The rest of the states lies in shells that aren't named, such as most elements' outer s, or in no orbital, as between the atoms. At the Fermi level it is so large that the named shells are a poor description. Most metals' empty p shells aren't projected on, so their neighbours' counts and shares take in part of that weight."]}, "run_times": {"this_property": ["Our DFT code, r²SCAN single point with density of states (8 atoms, 405 k-points, 2,560-point k-mesh for the density of states): 9 s on 16 vCPUs (AMD EPYC)."]}}